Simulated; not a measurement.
{"material": "amorphous Nb₆₉Ta₁₈Ti₁₃ oxide", "family": "optical oxide films and glasses", "design": {"base": "Nb", "second": "Ti", "second_percent": 13, "third": "Ta", "third_percent": 18, "fourth": null, "fourth_percent": 0}, "nominal_atomic_percent": {"Nb": 20.09, "O": 70.89, "Ta": 5.24, "Ti": 3.78}, "method": "One cell of this glass, which learned potentials quenched from the melt and DFT then relaxed. One cell's values scatter about the glass's. Springs kept the hot anions from pairing. So fast a quench leaves more disorder than a real glass has, and the composition may really crystallise or unmix. VASP then calculated the cells in r²SCAN+rVV10 at one k-point, without spin. A cell counts as relaxed if no force is over 0.15 eV/Å. A learned potential proposes how the ions follow a strain or a field, and directions in which it slides are pinned. That can leave one cell's modulus a fifth too high. The moduli are Voigt's averages, an upper bound. Neighbours are counted within 1.32 times the cation's usual distance to its three nearest anions, and their means are over the cations. The mean bond length averages each kind of bond's median. The formation energy is from the elements' crystals and molecules, whose runs had their own cutoff and k-meshes, with no correction. The electrons' responses are plain r²SCAN's. The spectrum is of independent electrons on a finer mesh, with the empty bands raised by HSE06's shift. Tauc's line is fitted where α is 30,000 to 200,000 per cm, and no gap is given where it ends well below the cells' lowest transitions. The index is at 633 nm, from ε∞ in a finite field, with that spectrum's dispersion.", "check_against_measurements": {"summary": "Against measurements on dense films and bulk glasses of oxides and oxynitrides, this method's mean error, and its root-mean-square error in a change, were: density 1% low and 5% (45 cases); Young's modulus 18% low and 21% (29 cases); index 1% high and 3% (34 cases); dielectric constant κ 3% low and 37% (76 cases); Tauc gap 13% low and 23% (31 cases, and 1 with no value). Over amorphous materials of all sorts, they were 1% high and 2% for 50 bond lengths, and 1% high and 13% for 53 coordination numbers. No formation energy or thermal conductivity was compared.", "properties": {"density": {"bar": "met", "least_change_taken_as_resolved": "12%"}, "Young's modulus": {"bar": "missed, with an error in a change of 21% (23% among films), against a bar of 11% and 64% for predicting no change", "least_change_taken_as_resolved": "26%"}, "refractive index": {"bar": "missed, with an error in a change of 4.1% among films, against a bar of 3.5% and 19% for predicting no change", "least_change_taken_as_resolved": "7%"}, "dielectric constant κ": {"bar": "missed, with an error in a change of 37% (45% among films), against a bar of 15% and 90% for predicting no change", "least_change_taken_as_resolved": "57%"}, "Tauc gap": {"bar": "missed, with an error in a change of 23%, against a bar of 9% and 39% for predicting no change", "least_change_taken_as_resolved": "26%"}, "mean bond length": {"bar": "missed, with an error in a change of 2.7% among films, against a bar of 2% and 22% for predicting no change", "least_change_taken_as_resolved": "4%"}, "mean coordination number": {"bar": "missed, with an error in a change of 13% (15% among films), against a bar of 10% and 69% for predicting no change", "least_change_taken_as_resolved": "17%"}}}, "atoms_in_the_cell": {"Nb": 21, "O": 73, "Ta": 5, "Ti": 4}, "density_g_per_cm3": 4.136, "youngs_modulus_gpa": 53.46, "mean_coordination": 5.367, "mean_bond_length_angstrom": 1.937, "formation_energy_ev_per_atom": -2.894, "static_dielectric_constant": 18.871, "refractive_index": 2.047, "tauc_gap_ev": 4.185, "bulk_modulus_gpa": 35.844, "shear_modulus_gpa": 21.36, "electronic_dielectric_constant": 3.98, "hse06_gap_between_levels_at_gamma_ev": 4.151, "failures": [], "structure_from_the_learned_potential": {"cubic_cell_side_angstrom": 11.91, "positions_angstrom": {"Nb": [[10.422, 6.06, 10.179], [11.859, 1.649, 7.499], [4.576, 0.813, 11.068], [2.404, 3.025, 4.045], [5.486, 8.907, 6.227], [2.373, 10.116, 7.646], [10.107, 6.013, 1.411], [6.594, 7.067, 3.545], [3.563, 1.804, 7.538], [8.551, 1.203, 3.895], [1.599, 5.768, 0.031], [6.827, 10.357, 9.133], [7.183, 1.727, 7.104], [7.907, 0.094, 0.465], [6.551, 10.855, 3.398], [9.263, 4.047, 7.391], [0.307, 8.82, 4.867], [9.28, 9.329, 2.602], [9.743, 7.256, 5.81], [2.876, 9.503, 11.339], [10.898, 9.364, 8.52]], "O": [[7.321, 8.927, 3.236], [6.365, 0.947, 11.473], [3.769, 11.107, 11.652], [7.678, 3.351, 6.391], [8.059, 10.953, 10.495], [3.839, 1.218, 9.294], [10.232, 8.769, 4.289], [5.92, 7.093, 1.824], [9.154, 1.115, 11.153], [8.355, 1.181, 1.876], [7.437, 0.332, 8.473], [1.126, 7.782, 3.544], [10.735, 7.362, 11.853], [3.915, 3.673, 8.056], [4.541, 3.079, 10.917], [3.299, 5.96, 11.115], [3.957, 9.059, 7.189], [0.141, 0.459, 6.076], [0.471, 10.514, 3.994], [6.438, 2.896, 8.82], [10.446, 0.789, 3.743], [9.614, 5.256, 5.913], [1.445, 7.88, 11.654], [0.549, 10.348, 8.229], [11.044, 9.398, 1.791], [3.067, 2.496, 5.66], [8.939, 2.184, 8.304], [10.011, 4.972, 11.772], [5.842, 5.77, 9.544], [2.923, 6.429, 1.763], [0.242, 5.916, 1.644], [6.304, 11.127, 1.604], [10.969, 8.823, 6.621], [10.51, 5.611, 3.391], [3.811, 1.507, 0.718], [8.597, 4.998, 2.057], [8.809, 10.448, 1.096], [5.332, 10.181, 4.697], [2.119, 3.976, 0.596], [1.43, 4.638, 4.159], [8.498, 10.969, 3.664], [11.044, 9.834, 10.519], [6.638, 0.775, 3.866], [8.38, 6.973, 4.546], [4.213, 8.366, 0.03], [9.059, 7.601, 1.888], [6.811, 8.519, 9.522], [6.204, 7.36, 7.109], [0.471, 5.474, 10.57], [3.719, 3.216, 2.82], [2.884, 11.785, 7.158], [5.285, 7.58, 4.686], [5.312, 1.433, 6.818], [1.316, 1.591, 3.55], [8.803, 3.043, 4.014], [8.286, 0.874, 5.82], [8.81, 7.559, 7.354], [6.644, 10.018, 7.17], [5.306, 11.017, 9.716], [10.985, 3.052, 6.757], [9.487, 10.608, 8.461], [7.923, 5.145, 8.056], [11.683, 6.821, 5.318], [11.117, 7.587, 9.129], [8.684, 6.682, 9.974], [6.834, 5.215, 3.909], [1.617, 2.195, 7.956], [10.334, 4.716, 8.846], [2.71, 9.55, 9.474], [5.009, 4.719, 0.901], [1.661, 9.206, 6.113], [11.053, 0.85, 9.0], [1.364, 10.254, 0.318]], "Ta": [[5.163, 3.994, 9.408], [7.224, 6.827, 8.653], [11.781, 9.03, 0.095], [9.185, 0.499, 9.4], [4.402, 6.524, 0.769]], "Ti": [[0.409, 6.057, 3.632], [8.646, 4.866, 3.859], [3.786, 3.351, 0.887], [0.15, 0.347, 4.256]]}}, "structure_relaxed_by_dft": {"cubic_cell_side_angstrom": 11.917, "positions_angstrom": {"Nb": [[10.431, 6.055, 10.197], [11.849, 1.64, 7.504], [4.571, 0.794, 11.081], [2.434, 3.031, 4.062], [5.494, 8.925, 6.226], [2.362, 10.118, 7.652], [10.103, 6.025, 1.429], [6.623, 7.069, 3.538], [3.55, 1.813, 7.562], [8.539, 1.197, 3.888], [1.62, 5.767, 0.05], [6.86, 10.37, 9.128], [7.183, 1.735, 7.119], [7.914, 0.097, 0.46], [6.54, 10.865, 3.381], [9.277, 4.036, 7.393], [0.301, 8.847, 4.859], [9.279, 9.343, 2.612], [9.766, 7.271, 5.809], [2.863, 9.5, 11.335], [10.852, 9.344, 8.511]], "O": [[7.325, 8.948, 3.204], [6.364, 0.944, 11.482], [3.775, 11.084, 11.671], [7.691, 3.357, 6.393], [8.077, 10.98, 10.521], [3.821, 1.196, 9.324], [10.236, 8.792, 4.278], [5.935, 7.058, 1.82], [9.158, 1.148, 11.168], [8.352, 1.191, 1.883], [7.441, 0.355, 8.503], [1.114, 7.79, 3.531], [10.723, 7.367, 11.863], [3.926, 3.656, 8.126], [4.565, 3.029, 10.941], [3.3, 5.951, 11.085], [3.953, 9.075, 7.177], [0.149, 0.451, 6.084], [0.449, 10.534, 3.98], [6.464, 2.926, 8.83], [10.445, 0.792, 3.764], [9.611, 5.268, 5.914], [1.44, 7.884, 11.695], [0.523, 10.302, 8.235], [11.046, 9.394, 1.782], [3.058, 2.519, 5.7], [8.958, 2.189, 8.293], [10.012, 4.975, 11.804], [5.857, 5.796, 9.56], [2.956, 6.457, 1.735], [0.243, 5.921, 1.649], [6.318, 11.133, 1.576], [10.988, 8.83, 6.593], [10.517, 5.618, 3.394], [3.796, 1.483, 0.734], [8.59, 5.03, 2.096], [8.835, 10.48, 1.106], [5.341, 10.176, 4.69], [2.153, 3.977, 0.613], [1.457, 4.645, 4.134], [8.487, 10.983, 3.675], [10.986, 9.816, 10.496], [6.622, 0.784, 3.83], [8.396, 7.011, 4.542], [4.228, 8.359, 11.897], [9.053, 7.613, 1.892], [6.878, 8.538, 9.517], [6.222, 7.381, 7.105], [0.47, 5.473, 10.608], [3.768, 3.199, 2.846], [2.875, 11.793, 7.179], [5.317, 7.589, 4.67], [5.305, 1.45, 6.856], [1.326, 1.616, 3.564], [8.815, 3.036, 4.029], [8.241, 0.867, 5.818], [8.852, 7.583, 7.379], [6.643, 10.052, 7.164], [5.33, 11.011, 9.727], [10.987, 3.048, 6.743], [9.425, 10.58, 8.46], [7.938, 5.162, 8.044], [11.687, 6.833, 5.319], [11.118, 7.569, 9.127], [8.681, 6.648, 9.997], [6.848, 5.218, 3.972], [1.603, 2.174, 7.968], [10.333, 4.719, 8.848], [2.711, 9.543, 9.476], [5.032, 4.713, 0.84], [1.656, 9.228, 6.105], [11.051, 0.797, 8.991], [1.316, 10.291, 0.229]], "Ta": [[5.187, 4.001, 9.465], [7.236, 6.83, 8.653], [11.765, 9.041, 0.075], [9.188, 0.5, 9.423], [4.429, 6.533, 0.718]], "Ti": [[0.415, 6.063, 3.63], [8.651, 4.863, 3.906], [3.815, 3.332, 0.914], [0.15, 0.367, 4.256]]}}, "run_times": ["melt and quench on the learned potential PET-MAD-S 1.6 (with VASP's single points, to correct its pressure), 6 runs (96 to 103 atoms): 8,356 to 9,609 s each on 4 vCPUs (AMD EPYC).", "r²SCAN+rVV10 relaxation in VASP, 6 runs (96 to 103 atoms): 626 to 1,619 s each on 16 vCPUs (AMD EPYC, Intel Xeon).", "r²SCAN response to a field in VASP, 4 runs (103 atoms): 1,712 to 4,495 s each on 16 vCPUs (AMD EPYC, Intel Xeon).", "r²SCAN response to a field in VASP (again, by damped steps, as the Born charges had missed their sum rule), 2 runs (103 atoms): 2,911 to 6,015 s each on 16 vCPUs (AMD EPYC, Intel Xeon).", "r²SCAN+rVV10 force constants in VASP, 4 runs (103 atoms): 638 to 1,384 s each on 16 vCPUs (AMD EPYC, Intel Xeon).", "r²SCAN+rVV10 elastic constants in VASP, 6 runs (96 to 103 atoms): 1,057 to 2,577 s each on 16 vCPUs (AMD EPYC, Intel Xeon).", "HSE06 levels in VASP, 4 runs (103 atoms): 324 to 402 s each on 16 vCPUs (AMD EPYC, Intel Xeon).", "r²SCAN optical spectrum in VASP, 4 runs (103 atoms): 794 to 1,436 s each on 16 vCPUs (AMD EPYC, Intel Xeon)."]}